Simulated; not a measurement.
{"formula": "Ac3Mg2TcO9", "space_group": "P-3m1", "property": "band gap", "method": {"name": "HSE06, without phonons or spin–orbit coupling", "program": "dft", "known_error": "In our one test on a magnet of a 4d or 5d metal HSE06's gap was about 2 eV wider than the measured one, and in 44 magnetic insulators of 3d metals it missed by 0.7 eV on average."}, "notes": ["The least direct gap is taken within one spin.", "HSE06 with spin–orbit coupling isn't set up here for magnets.", "Spin–orbit coupling, which is left out, may change this gap.", "The remaining notes are on the crystal's structure and ground state.", "Without a U, r²SCAN can turn an insulating oxide or halide with moments into a metal.", "r²SCAN can give a metal moments that are too large, or that the real one lacks, and can choose the wrong order."], "caution": "Some of these results are doubtful; see the notes after them.", "structure": {"cell": {"a": 5.646, "c": 6.941}, "sites": [["Mg", "2d", "1/3", "2/3", 0.1668], ["Ac", "1a", 0, 0, 0], ["Ac", "2d", "1/3", "2/3", 0.7004], ["Tc", "1b", 0, 0, 0.5], ["O", "3e", 0.5, 0, 0], ["O", "6i", 0.1613, 0.8387, 0.3359]], "relaxed_in": "r²SCAN", "starting_structure": "a calculated one from the Alexandria database"}, "values": {"band_gap_eV": 1.03, "gap_type": "indirect", "valence_top_at": "L", "conduction_bottom_at": "Γ", "least_direct_gap_eV": 1.46, "least_direct_gap_at": "A", "band_gap_with_spin_orbit_eV": null}, "ground_state": {"method": "r²SCAN", "program": "dft", "energy_above_hull_meV_per_atom": 0, "band_gap_eV": 0.0, "band_gap_with_spin_orbit_eV": 0.0, "magnetic_order": "ferromagnetic", "kind_of_order_is_decided_in_this_method": false}, "notes_on_the_results": {"notes": ["Both edges belong to the majority spin.", "HSE06 can hold up moments and open a false gap in a compound of a 4d or 5d metal that is really a metal, as many ruthenates and molybdates are.", "The structure was relaxed as a metal's, since r²SCAN leaves it no gap.", "The remaining notes are on the crystal's structure and ground state.", "The magnetic order is undecided, since the lowest states are too close to rank with confidence.", "The Tc ions lie on a symmetry axis and, by a rough count from the net moment, may have their d level partly filled. Uniform strains that split it led to no clearly lower state, but no run started from a Jahn–Teller distortion that alternates from ion to ion. So r²SCAN could have missed a gap that needs such a distortion, or an order of the orbitals or charges.", "The ground state's Fermi level lies about 0.6 eV above a gap of about 0.4 eV, with 2 electrons between them for every 15 atoms, and about 0.2 eV below a gap of about 0.7 eV, with 1 hole between them for every 15 atoms."]}, "run_times": {"this_property": ["HSE06 single point with band energies (15 atoms, 100 k-points, bands at 5 k-points, spin-polarised): 2.4 min on 32 vCPUs (Intel Xeon)."]}}